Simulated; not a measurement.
{"formula": "Li4ZnNpO6", "space_group": "C2", "property": "band gap", "method": {"name": "HSE06, without phonons or spin–orbit coupling", "program": "dft", "known_error": "We have no test on such magnets, and in our tests on four magnetic dioxides of actinides HSE06 missed the measured gap by 0.3 eV on average."}, "notes": ["The least direct gap is taken within one spin.", "HSE06's band edges were sought on its k-mesh, at points where the ground state's bands lie at or near their edges, and where its own levels pointed to a narrower gap. So a place that symmetry doesn't fix is usually taken from those bands, and is only rough.", "Spin–orbit coupling, which is left out, splits a partly filled f shell, and may change this gap markedly.", "Coordinates of k are in the reciprocal axes of the conventional cell.", "The remaining notes are on the crystal's structure and ground state.", "A partly filled 5f shell has several states in r²SCAN, and a calculation can end in one that is up to 0.1 eV per atom above the lowest, with another gap and another ranking of the magnetic orders.", "The ground state's moments on neptunium are the spins alone, without the orbital moments that spin–orbit coupling brings. The real moments on neptunium, and their order, may be quite different, or they may vanish.", "r²SCAN puts the filled 5f levels of neptunium too high and the empty ones too low, so the real gap may be much wider than r²SCAN's, as it was by 1.5 to 2 eV in our tests of three dioxides.", "r²SCAN can choose the wrong magnetic order, or give one to a crystal that really has none."], "caution": "The crystal's structure or ground state is in some doubt; see the notes after the results.", "values": {"band_gap_eV": 3.89, "gap_type": "between opposite spins", "valence_top_at": "near k = (0.5, 0, −0.25)", "conduction_bottom_at": "zone-boundary point k = (0, 0, 0.5)", "least_direct_gap_eV": 4.0, "least_direct_gap_at": "near k = (0.25, 0.25, 0.25)", "band_gap_with_spin_orbit_eV": null}, "structure": {"cell": {"a": 5.222, "b": 9.153, "c": 5.192, "beta": 108.57}, "sites": [["Li", "2a", 0, 0, 0], ["Li", "2a", 0, 0.309, 0], ["Li", "2a", 0, 0.6806, 0], ["Li", "2b", 0, 0.1633, 0.5], ["Zn", "2b", 0, 0.8278, 0.5], ["Np", "2b", 0, 0.4963, 0.5], ["O", "4c", 0.2456, 0.495, 0.2658], ["O", "4c", 0.2379, 0.6593, 0.7429], ["O", "4c", 0.2441, 0.3361, 0.7427]], "relaxed_in": "r²SCAN", "starting_structure": "a calculated one from the Open Quantum Materials Database"}, "ground_state": {"method": "r²SCAN", "program": "dft", "energy_above_hull_meV_per_atom": 41, "band_gap_eV": 2.16, "band_gap_with_spin_orbit_eV": 1.92, "magnetic_order": "ferromagnetic", "kind_of_order_is_decided_in_this_method": false}, "notes_on_the_results": {"notes": ["The valence top is in the minority spin, and the conduction bottom in the other.", "HSE06 with spin–orbit coupling isn't set up here for magnets. The change that the coupling makes in r²SCAN would leave a gap of 3.65 eV, but what it does to this partly filled shell there needn't hold in HSE06.", "The remaining notes are on the crystal's structure and ground state.", "The magnetic order is undecided, since the lowest states are too close to rank with confidence."]}, "run_times": {"this_property": ["HSE06 single point with band energies, 3 runs (12 atoms, 4×4×4 k-mesh, spin-polarised): from 86 s (bands at 1 k-point) to 2.0 min (bands at 2 k-points) on 16 vCPUs (Intel Xeon), summing to 5.4 min.", "PBEsol+U single point, 2 runs (12 atoms, 3×3×3 k-mesh, spin-polarised): 12 s each on 4 vCPUs (Intel Xeon).", "PBEsol+U search for the lowest filling of the orbitals (12 atoms, 3×3×3 k-mesh, spin-polarised, light settings): 94 s on 4 vCPUs (Intel Xeon).", "Together these used 94 vCPU-minutes."]}}